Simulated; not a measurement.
{"title": "GeH₃* + H* → GeH₂* + H₂(g), at the two atoms of one dimer (Si–GeH₃ and Si–H) on otherwise H-covered Si(001)-2×1", "sort": "elimination from an adsorbed fragment", "process": "epitaxy on Si from the vapour, or its doping, pretreatment or contamination", "equation": "GeH₃* + H* → GeH₂* + H₂(g)", "surface": "H-covered Si(001)-2×1: rows of dimers, eight to a cell. Each dangling bond bears H, except at the reacting site. The site is the two atoms of one dimer (Si and Si), of which the first bears GeH₃ and the second H. In the equation, * marks a group on the surface.", "series": [{"series": "elimination from an adsorbed fragment, as the reaction changes (crystal: Si; face: (001)-2×1; cover of the other sites: H; site: the two atoms of one dimer)", "what_changes": "the reaction", "here": "GeH₃* + H* → GeH₂* + H₂(g), at the two atoms of one dimer (Si–GeH₃ and Si–H)"}, {"series": "elimination from an adsorbed fragment, as the crystal changes (reaction: GeH₃* + H* → GeH₂* + H₂(g); face: (001)-2×1; cover of the other sites: H; site: the two atoms of one dimer)", "what_changes": "the crystal", "here": "Si, at the two atoms of one dimer (Si–GeH₃ and Si–H)"}, {"series": "elimination from an adsorbed fragment, as the face changes (reaction: GeH₃* + H* → GeH₂* + H₂(g); crystal: Si; cover of the other sites: H)", "what_changes": "the face", "here": "(001)-2×1, at the two atoms of one dimer (Si–GeH₃ and Si–H)"}, {"series": "elimination from an adsorbed fragment, as the site changes (reaction: GeH₃* + H* → GeH₂* + H₂(g); crystal: Si; face: (001)-2×1; cover of the other sites: H)", "what_changes": "the site", "here": "at the two atoms of one dimer (Si–GeH₃ and Si–H)"}, {"series": "elimination from an adsorbed fragment, as the site's atoms change (reaction: GeH₃* + H* → GeH₂* + H₂(g); crystal: Si; face: (001)-2×1; cover of the other sites: H; site: the two atoms of one dimer)", "what_changes": "the site's atoms", "here": "at the two atoms of one dimer (Si–GeH₃ and Si–H)"}], "method": {"slab": "The slab has 7 atomic layers, and was built at the bulk's r²SCAN+rVV10 lattice constants. Its lowest two layers are held, as is the underside's ending of H. The top's reconstruction and cover were chosen, and weren't tested against others. For this record DFT relaxed all but the 64 held atoms of the slab's 163 (GeSi₁₁₂H₅₀), in a periodic cell of 15.37 by 15.37 Å at 90° (2.36 nm²) that is 27.5 Å high.", "dft": "Plane-wave PAW DFT in our DFT code, with a cutoff of 510 eV (around which the plane waves fade out), the single k-point (0.25, 0.25), Gaussian smearing of 0.02 eV and a dipole correction. Each gas is one molecule in a box, at the same cutoff. Structures were converged on r²SCAN+rVV10's own forces, to 0.03 eV/Å unless a doubt says otherwise, by our optimiser, in which a learned potential only chooses the next point. Each energy is then a single point with a search for lower electronic states, magnetic ones included. The values in HSE06-D3(BJ), rev-vdW-DF2, RPBE and ωB97M-V are such single points on r²SCAN+rVV10's structures, and not those methods' own minima or saddles. RPBE has no dispersion term, so can put a state that dispersion binds, as it does a large adsorbed molecule, far too high.", "search": "Paths were searched with the potential PET-MAD (PET-MAD-S 1.6, learned from r²SCAN without spin), with D3(BJ) added. From 6 choices of reacting atoms it relaxed 283 poses with the bonds half made, tried to climb from 4 of them to saddles, and drove the bonds from 30 other starts, and found 13 paths, repeats included. The choices were of these sorts: the group's H leaves with the other site's H; the group's H leaves with the other site's H, and its Ge atom bonds to that site. 4 of the lowest paths were then tried in DFT. The record gives one that runs downhill from the gas if there is one, and otherwise the lowest, preferring those without side reactions. Each saddle has a negative curvature in DFT, and was followed down on both sides. A lower path, or another reaction altogether, may exist.", "zero_point_terms": "They are harmonic, from the vibrations of 9 atoms at and around the reacting bonds, with all the others held. Each is for r²SCAN+rVV10's own states, and needn't suit a method whose value is between others.", "warnings": "The optimiser's points go through the program's interface for dynamics, which can warn of a trajectory's energy whenever the search jumps to an unrelated structure. A real change of electronic state at a given structure shows against its single point, and is then listed as a doubt."}, "known_errors": ["This sort of step hasn't been checked against measurements. Where 17 of our saddles' energies from the gas were set against experiments, mostly for small molecules on silicon and metals, r²SCAN+rVV10 was off by 0.38 eV on average (70% of their mean size), and too low in 16. On the same structures the error was 0.30 eV (55%) in rev-vdW-DF2, 0.28 eV (51%) in RPBE.", "In 94 random steps of this kind, a second search with two to four times the tries found a path more than 0.1 eV lower, or one with no barrier, in 6, where barriers averaged 1.0 eV. Six slower ones hadn't ended, and neither search can find a mechanism that wasn't among its routes.", "On our structures, mostly of non-metals, VASP's single points repeated 133 of r²SCAN+rVV10's barriers to 0.008 eV on average (1% of their mean size), and 159 reaction energies to 0.012 eV (1%). A finer k-mesh moved such values by under 0.01 eV on average (under 1%), and by 0.17 eV at most.", "Energies are electronic ones, extrapolated to no smearing, with no zero-point, thermal or entropy terms and no spin–orbit coupling. They hold for this slab and coverage, and the slab's size wasn't varied for this case."], "doubts": ["Some of these results are doubtful; see the notes after them."], "reacting_bonds": {"site_and_mechanism": "the group's H leaves with the other site's H", "bonds_to_form": ["H162–H159"], "bonds_to_break": ["Ge160–H162", "Si12–H159"]}, "outcome": "One saddle was found on the path.", "values": [{"quantity": "barrier", "definition": "The energy of the saddle less that of the surface before the step.", "eV": {"r²SCAN+rVV10": 2.45, "HSE06-D3(BJ)": 2.47, "rev-vdW-DF2": 2.26, "RPBE": 2.29, "ωB97M-V": 2.82}, "agreement": "The slab's 4 methods with dispersion span 0.56 eV, or 23% of r²SCAN+rVV10's value.", "zero_point_term_to_add_eV": {"r²SCAN+rVV10": -0.14}}, {"quantity": "reverse barrier", "definition": "The energy of the saddle less that of the path's end.", "eV": {"r²SCAN+rVV10": 0.07, "HSE06-D3(BJ)": 0.03, "rev-vdW-DF2": -0.07, "RPBE": 0.09, "ωB97M-V": 0.15}, "agreement": "The slab's 4 methods with dispersion disagree on the sign, and span 0.22 eV.", "zero_point_term_to_add_eV": {"r²SCAN+rVV10": 0.05}}, {"quantity": "largest rise", "definition": "Each method's own largest rise from one state to a later one, between the reactants and the products, among the states that it calculated. In r²SCAN+rVV10 it's from the surface before the step to the saddle.", "eV": {"r²SCAN+rVV10": 2.45, "HSE06-D3(BJ)": 2.47, "rev-vdW-DF2": 2.33, "RPBE": 2.29, "ωB97M-V": 2.82}, "agreement": "The slab's 4 methods with dispersion span 0.49 eV, or 20% of r²SCAN+rVV10's value.", "zero_point_term_to_add_eV": {"r²SCAN+rVV10": -0.14}}, {"quantity": "reaction energy", "definition": "The energy of the products apart less that of the surface before the step. It's negative where the step releases energy. The surface after was relaxed from this path's end, and may not be in its lowest form.", "eV": {"r²SCAN+rVV10": 2.39, "HSE06-D3(BJ)": 2.44, "rev-vdW-DF2": 2.33, "RPBE": 2.2, "ωB97M-V": 2.67}, "agreement": "The slab's 4 methods with dispersion agree on the sign, and span 0.34 eV, or 14% of r²SCAN+rVV10's value. RPBE, without dispersion, has the same sign as r²SCAN+rVV10.", "zero_point_term_to_add_eV": {"r²SCAN+rVV10": -0.19}}, {"quantity": "reaction energy to the lowest product found", "definition": "The same equation's energy, to the lowest product of a separate search over sites and conformers, which a learned potential proposed and DFT relaxed. No path to that product was calculated. This case's series take this value. Its route or site, before it relaxed: the group's H leaves with the other site's H, and its Ge atom bonds to that site. In it Si12 is bonded to Si24, Si28, Ge160 and Si11; Ge160 is bonded to H162, H163, Si12 and Si11.", "eV": {"r²SCAN+rVV10": 1.27, "HSE06-D3(BJ)": 1.35, "rev-vdW-DF2": 1.19, "RPBE": 1.1, "ωB97M-V": 1.45}, "agreement": "The slab's 4 methods with dispersion agree on the sign, and span 0.26 eV, or 20% of r²SCAN+rVV10's value. RPBE, without dispersion, has the same sign as r²SCAN+rVV10."}, {"quantity": "reaction energy before anything leaves", "definition": "The energy of the path's end less that of the surface before the step.", "eV": {"r²SCAN+rVV10": 2.38, "HSE06-D3(BJ)": 2.43, "rev-vdW-DF2": 2.33, "RPBE": 2.2, "ωB97M-V": 2.67}, "agreement": "The slab's 4 methods with dispersion agree on the sign, and span 0.34 eV, or 14% of r²SCAN+rVV10's value. RPBE, without dispersion, has the same sign as r²SCAN+rVV10.", "zero_point_term_to_add_eV": {"r²SCAN+rVV10": -0.19}}, {"quantity": "desorption energy of what leaves", "definition": "The energy of the products apart less that of the path's end. It includes the surface's relaxation afterwards, and no barrier to it was searched for.", "eV": {"r²SCAN+rVV10": 0.0, "HSE06-D3(BJ)": 0.01, "rev-vdW-DF2": 0.0, "RPBE": 0.0, "ωB97M-V": 0.01}, "agreement": "The slab's 4 methods with dispersion span 0.01 eV.", "zero_point_term_to_add_eV": {"r²SCAN+rVV10": 0.0}}], "rate_constants": {"about": "log₁₀ of rates in s⁻¹ over one saddle at one site, by harmonic transition-state theory. Each takes its method's energies, and r²SCAN+rVV10's quantum vibrations of the atoms that the zero-point terms cover, with those under 50 cm⁻¹ raised to that. The spread is that of the methods with dispersion. It isn't the whole error, since tunnelling, other paths, anharmonic motion and the other atoms' entropy are left out. None is given where a barrier is too low for the theory, or from a molecule that the method binds by under 3kT. They haven't been checked against measurements, and aren't rates of growth or etching.", "tables": [{"of": "From the surface before the step over the saddle.", "rates": [{"celsius": 400, "log10_per_second": {"r²SCAN+rVV10": -3.5, "HSE06-D3(BJ)": -3.6, "rev-vdW-DF2": -2.1, "RPBE": -2.3, "ωB97M-V": -6.2}, "spread_in_decades": 4.1}, {"celsius": 600, "log10_per_second": {"r²SCAN+rVV10": 0.7, "HSE06-D3(BJ)": 0.6, "rev-vdW-DF2": 1.8, "RPBE": 1.6, "ωB97M-V": -1.4}, "spread_in_decades": 3.2}, {"celsius": 800, "log10_per_second": {"r²SCAN+rVV10": 3.3, "HSE06-D3(BJ)": 3.2, "rev-vdW-DF2": 4.2, "RPBE": 4.0, "ωB97M-V": 1.6}, "spread_in_decades": 2.6}, {"celsius": 1000, "log10_per_second": {"r²SCAN+rVV10": 5.1, "HSE06-D3(BJ)": 5.0, "rev-vdW-DF2": 5.8, "RPBE": 5.7, "ωB97M-V": 3.6}, "spread_in_decades": 2.2}]}]}, "notes": ["Where two minima follow each other on the path, the saddle between them wasn't located. They can differ in conformation or in bonding.", "The first search's path had its top at +2.81 eV from the surface before the step in r²SCAN+rVV10, and a saddle at which none of the step's bonds was clearly changing. So the search was repeated from another seed. This record gives the second path. The first's last energy is +1.27 eV."], "states": {"about": "All of these are r²SCAN+rVV10's, unless a key names another method. An atom's number is its place in the cell, and a bonded neighbour is any atom within about 1.3 times the sum of the covalent radii, which at a saddle can be a mere contact. Energies count from the surface before the step, with any arriving gas far away. An imaginary wavenumber is from DFT's curvature along a direction that the optimiser's model gave, so its size is a lower limit. Stiff vibrations are the harmonic ones above 1300 cm⁻¹, of the atoms around the reacting bonds alone. Bader's charges are left out where their basins were doubtful, and on a slab with covalent bonds between like atoms, where their signs can mislead. Löwdin's are on another scale, and are too positive by the electrons that their orbitals miss, as their mean shows. Atoms' moments are Hirshfeld's. A slab's gap and edges are those of the whole thin slab at its k-points, surface states and underside included, so they aren't the material's own. Those points omit Γ, so they can overstate even the slab's gap, and serve only to compare states. Where a molecule has no bound empty level, its LUMO is a state of its box. The dipole is the whole cell's, and is positive where its positive end is on top.", "in_order": [{"state": "the surface before the step", "is": "a minimum", "energy_eV": 0.0, "lengths_Å": {"H162–H159": 3.89, "Ge160–H162": 1.53, "Si12–H159": 1.49}, "stiff_vibrations_per_cm": [2119, 2133, 2135, 2152], "bonded_neighbours_Å": {"Si12": "H159 1.49, Si28 2.36, Si24 2.36, Si11 2.41", "H159": "Si12 1.49", "Ge160": "H163 1.53, H162 1.53, H161 1.53, Si11 2.37", "H162": "Ge160 1.53"}, "loewdin_charges_e": {"Si12": 0.15, "H159": -0.05, "Ge160": 0.25, "H162": -0.03, "mean of all atoms": 0.04}, "gap_eV": {"r²SCAN+rVV10": 1.97, "HSE06-D3(BJ)": 2.43}, "band_edges_from_the_vacuum_eV": {"r²SCAN+rVV10": {"highest_filled": -5.38, "lowest_empty": -3.4}, "HSE06-D3(BJ)": {"highest_filled": -5.63, "lowest_empty": -3.2}}, "dipole_e_Å": 0.2}, {"state": "the path's start", "is": "a minimum", "energy_eV": 0.0, "lengths_Å": {"H162–H159": 3.75, "Ge160–H162": 1.53, "Si12–H159": 1.49}}, {"state": "intermediate 1", "is": "a minimum", "energy_eV": 0.02, "lengths_Å": {"H162–H159": 3.37, "Ge160–H162": 1.53, "Si12–H159": 1.49}}, {"state": "the saddle", "is": "a saddle", "energy_eV": 2.45, "lengths_Å": {"H162–H159": 0.78, "Ge160–H162": 2.43, "Si12–H159": 2.39}, "angles_deg": {"Ge160–H162–H159": 132, "Si12–H159–H162": 131}, "imaginary_wavenumber_per_cm": 302, "stiff_vibrations_per_cm": [2054, 2089, 3483], "bonded_neighbours_Å": {"Si12": "Si24 2.35, Si28 2.35, Si11 2.40", "H159": "H162 0.78", "Ge160": "H161 1.54, H163 1.54, Si11 2.36", "H162": "H159 0.78"}, "loewdin_charges_e": {"Si12": 0.04, "H159": 0.01, "Ge160": 0.15, "H162": 0.02, "mean of all atoms": 0.04}, "moments_muB": {"cell": 0.0, "Ge160": -0.54, "Si12": 0.44}, "gap_eV": {"r²SCAN+rVV10": 1.24, "HSE06-D3(BJ)": 1.55}, "dipole_e_Å": 0.19}, {"state": "intermediate 2", "is": "a minimum", "energy_eV": 2.37, "lengths_Å": {"H162–H159": 0.74, "Ge160–H162": 3.55, "Si12–H159": 3.47}}, {"state": "the path's end", "is": "a minimum", "energy_eV": 2.38, "lengths_Å": {"H162–H159": 0.74, "Ge160–H162": 6.67, "Si12–H159": 6.57}, "stiff_vibrations_per_cm": [2056, 2091, 4424], "bonded_neighbours_Å": {"Si12": "Si24 2.35, Si28 2.35, Si11 2.40", "H159": "H162 0.74", "Ge160": "H161 1.53, H163 1.54, Si11 2.36", "H162": "H159 0.74"}, "loewdin_charges_e": {"Si12": 0.03, "H159": 0.04, "Ge160": 0.12, "H162": 0.04, "mean of all atoms": 0.04}, "moments_muB": {"cell": 0.0, "Ge160": -0.71, "Si12": 0.59}, "gap_eV": {"r²SCAN+rVV10": 1.24, "HSE06-D3(BJ)": 1.56}, "dipole_e_Å": 0.17}, {"state": "the surface after the step", "is": "a minimum", "stiff_vibrations_per_cm": [2049, 2084], "bonded_neighbours_Å": {"Si12": "Si24 2.35, Si28 2.35, Si11 2.40", "Ge160": "H161 1.54, H163 1.54, Si11 2.37"}, "loewdin_charges_e": {"Si12": 0.03, "Ge160": 0.13, "mean of all atoms": 0.04}, "moments_muB": {"cell": 0.0, "Ge160": -0.71, "Si12": 0.59}, "gap_eV": {"r²SCAN+rVV10": 1.24, "HSE06-D3(BJ)": 1.56}, "band_edges_from_the_vacuum_eV": {"r²SCAN+rVV10": {"highest_filled": -5.15, "lowest_empty": -3.92}, "HSE06-D3(BJ)": {"highest_filled": -5.33, "lowest_empty": -3.78}}, "dipole_e_Å": 0.17}, {"state": "the leaving gas", "is": "a molecule of H₂", "lengths_Å": {"H162–H159": 0.74}, "stiff_vibrations_per_cm": [4427], "bonded_neighbours_Å": {"H159": "H162 0.74", "H162": "H159 0.74"}, "loewdin_charges_e": {"H159": 0.04, "H162": 0.04, "mean of all atoms": 0.04}, "homo_lumo_gap_eV": {"r²SCAN+rVV10": 10.91, "HSE06-D3(BJ)": 11.49}}]}, "structures": {"about": "Positions in Å of the reacting groups and the atoms that hold them, with the vacuum along +z. The slab is periodic in its plane, so two bonded atoms may be printed a cell apart. The minima and saddles are r²SCAN+rVV10's.", "the path's start": "Si11 8.40 7.69 14.99; Si12 10.81 7.69 14.98; Si24 11.42 5.76 13.77; Si28 11.42 9.61 13.77; H159 11.34 7.69 16.38; Ge160 7.55 7.74 17.21; H161 7.85 6.44 17.94; H162 8.18 8.89 17.99; H163 6.04 7.95 17.18", "the saddle": "Si11 8.36 7.69 14.96; Si12 10.76 7.69 14.96; Si24 11.42 5.77 13.78; Si28 11.42 9.61 13.78; H159 10.43 7.70 17.32; Ge160 7.42 7.69 17.13; H161 6.59 6.44 17.46; H162 9.77 7.70 17.75; H163 6.58 8.93 17.45", "the path's end": "Si11 8.37 7.69 14.97; Si12 10.78 7.69 14.94; Si24 11.43 5.76 13.77; Si28 11.43 9.61 13.77; H159 13.36 6.56 20.87; Ge160 7.28 7.71 17.07; H161 6.47 6.43 17.33; H162 12.88 7.07 20.65; H163 6.34 8.91 17.23"}, "notes_on_the_results": {"doubts": ["On this path the group's Ge atom doesn't bond to the site that has lost its H. So the path's reaction energy, and any reverse barrier, are those of a form that lies well above the lowest product."]}, "run_times": ["relaxations with the learned potential PET-MAD and D3(BJ) (163 atoms): 32 s on 8 vCPUs (AMD EPYC).", "search for the step's paths with the learned potential PET-MAD and D3(BJ), 2 runs (163 atoms): 3,838 to 5,146 s each on 16 vCPUs (AMD EPYC, Intel Xeon).", "r²SCAN+rVV10 relaxation in our DFT code, with the learned potential PET-MAD choosing the steps, 6 runs (161 to 163 atoms): 48 to 218 s each on 16 vCPUs (AMD EPYC, Intel Xeon).", "r²SCAN+rVV10 single point in our DFT code, with a search for lower electronic states, 18 runs (161 to 163 atoms): 99 to 664 s each on 16 vCPUs (AMD EPYC, Intel Xeon).", "r²SCAN+rVV10 search for saddles and their ends in our DFT code, with the learned potential PET-MAD choosing the steps, 3 runs (163 atoms): 2,771 to 20,217 s each on 16 vCPUs (AMD EPYC, Intel Xeon).", "search for the lowest product with the learned potential PET-MAD and D3(BJ) (163 atoms): 181 s on 16 vCPUs (Intel Xeon).", "r²SCAN+rVV10 relaxation of a molecule in our DFT code, with the learned potential PET-MAD choosing the steps, 2 runs (2 atoms): 21 to 37 s each on 8 vCPUs (AMD EPYC, Intel Xeon).", "r²SCAN+rVV10 single point of a molecule in our DFT code, with a search for lower electronic states, 2 runs (2 atoms): 26 to 64 s each on 8 vCPUs (AMD EPYC, Intel Xeon).", "rev-vdW-DF2 single point of a molecule in our DFT code, with a search for lower electronic states, 2 runs (2 atoms): 9 to 14 s each on 8 vCPUs (AMD EPYC).", "RPBE single point of a molecule in our DFT code, with a search for lower electronic states, 2 runs (2 atoms): 6 to 10 s each on 8 vCPUs (AMD EPYC).", "HSE06-D3(BJ) single point of a molecule in our DFT code, with a search for lower electronic states, 2 runs (2 atoms): 9 to 13 s each on 8 vCPUs (AMD EPYC).", "rev-vdW-DF2 single point in our DFT code, with a search for lower electronic states, 3 runs (161 to 163 atoms): 65 to 125 s each on 16 vCPUs (AMD EPYC).", "RPBE single point in our DFT code, with a search for lower electronic states, 3 runs (161 to 163 atoms): 64 to 118 s each on 16 vCPUs (AMD EPYC, Intel Xeon).", "HSE06-D3(BJ) single point in our DFT code, with a search for lower electronic states, 2 runs (163 atoms): 21 to 24 s each on one H200.", "rev-vdW-DF2 single points on 3 structures in our DFT code, with a search for lower electronic states, 2 runs (163 atoms): 302 to 927 s each on 16 vCPUs (AMD EPYC, Intel Xeon).", "RPBE single points on 3 structures in our DFT code, with a search for lower electronic states, 2 runs (163 atoms): 197 to 497 s each on 16 vCPUs (AMD EPYC).", "HSE06-D3(BJ) single points on 3 structures in our DFT code, with a search for lower electronic states, 2 runs (163 atoms): 62 to 65 s each on one H200.", "r²SCAN+rVV10 force constants by finite differences in our DFT code, 8 runs (161 to 163 atoms): 555 to 3,091 s each on 16 vCPUs (AMD EPYC).", "r²SCAN+rVV10 force constants by finite differences in our DFT code, 2 runs (2 atoms): 31 to 92 s each on 8 vCPUs (AMD EPYC, Intel Xeon).", "HSE06-D3(BJ) single point in our DFT code, with a search for lower electronic states (161 atoms): 23 s on one H100.", "ωB97M-V single point in our DFT code, with a search for lower electronic states (161 atoms): 68 s on one H100.", "ωB97M-V single point of a molecule in our DFT code, with a search for lower electronic states (2 atoms): 29 s on 8 vCPUs (AMD EPYC).", "ωB97M-V single point in our DFT code, with a search for lower electronic states (163 atoms): 66 s on one H200.", "ωB97M-V single points on 3 structures in our DFT code, with a search for lower electronic states (163 atoms): 265 s on one H200."]}